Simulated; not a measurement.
{"formula": "BeSnP2", "space_group": "I-42d", "property": "infrared spectrum", "method": {"name": "r²SCAN, from the harmonic vibrations at Γ and the Born charges", "program": "dft", "known_error": "In our tests of r²SCAN on 200 measured infrared and Raman lines of 41 crystals, half of the frequencies were within 1.6% and nine in ten within 7%, soft ones worst, but no intensity was compared with a measurement."}, "notes": ["By symmetry, the optical modes are A1 + 3B1, seen in Raman spectra alone; 3B2 + 6E, seen in both Raman and infrared spectra; and 2A2, seen in neither.", "The lines are at their harmonic, transverse frequencies. Stability away from Γ wasn't calculated. Only some are described one by one, mostly the strongest. Intensities are areas, averaged over directions and for a mole of the formula as it's written. A relative one has the largest as 100. Brackets give the direction of the field that is absorbed. Only the main shares of the kinetic energy are given. A line with no motion named may still stretch bonds.", "The values leave out spin–orbit coupling.", "The remaining notes are on the crystal's structure and ground state.", "The gap in r²SCAN is typically 20 to 30% too narrow, by our tests."], "structure": {"cell": {"a": 5.407, "c": 10.874}, "sites": [["Be", "4a", 0, 0, 0], ["Sn", "4b", 0, 0, 0.5], ["P", "8d", 0.1987, 0.25, 0.125]], "relaxed_in": "r²SCAN", "starting_structure": "a calculated one from the Materials Project"}, "values": {"infrared_active_lines": 9, "strongest_line_cm-1": 538, "its_intensity_km_per_mol": 504, "total_intensity_km_per_mol": 1295, "highest_polar_longitudinal_frequency_cm-1": 590, "lines": [{"frequency_cm-1": 106, "symmetry": "E (⊥ c)", "relative_intensity": 0, "raman_active": true, "kinetic_energy": "Sn 82%, P 17%"}, {"frequency_cm-1": 171, "symmetry": "B2 (∥ c)", "relative_intensity": 12, "raman_active": true, "kinetic_energy": "P 55%, Sn 27%, Be 18%"}, {"frequency_cm-1": 209, "symmetry": "E (⊥ c)", "relative_intensity": 18, "raman_active": true, "kinetic_energy": "P 67%, Sn 17%, Be 16%"}, {"frequency_cm-1": 312, "symmetry": "E (⊥ c)", "relative_intensity": 13, "raman_active": true, "kinetic_energy": "P 68%, Sn 23%"}, {"frequency_cm-1": 338, "symmetry": "E (⊥ c)", "relative_intensity": 15, "raman_active": true, "kinetic_energy": "P 85%, Sn 15%"}, {"frequency_cm-1": 357, "symmetry": "B2 (∥ c)", "relative_intensity": 14, "raman_active": true, "kinetic_energy": "P 89%"}, {"frequency_cm-1": 485, "symmetry": "E (⊥ c)", "relative_intensity": 14, "raman_active": true, "kinetic_energy": "Be 89%", "motion": "stretches Be–P"}, {"frequency_cm-1": 538, "symmetry": "E (⊥ c)", "relative_intensity": 100, "raman_active": true, "kinetic_energy": "Be 81%, P 19%", "motion": "stretches Be–P"}, {"frequency_cm-1": 568, "symmetry": "B2 (∥ c)", "relative_intensity": 71, "raman_active": true, "kinetic_energy": "Be 77%, P 23%", "motion": "stretches Be–P"}], "all_absorbing_lines_cm-1": [106, 171, 209, 312, 338, 357, 485, 538, 568], "their_relative_intensities": [0, 12, 18, 13, 15, 14, 14, 100, 71]}, "ground_state": {"method": "r²SCAN", "program": "dft", "energy_above_hull_meV_per_atom": 5, "magnetic_order": "none"}, "notes_on_the_results": {"notes": ["The Born charges, as means over directions and each element's atoms, are 1.19 for Be, 2.49 for Sn and −1.84 for P."]}, "run_times": {"this_property": ["r²SCAN DFPT Γ-point phonons, permittivity and Born charges with their ground state (8 atoms, 147 k-points, 256-point k-mesh for the field's response in a reduced basis): 5.1 min on 16 vCPUs (AMD EPYC)."]}}